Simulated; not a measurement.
{"formula": "Sb4Se3S3", "space_group": "Pmc2_1", "property": "surface energy and band edges", "of": {"face": "(0 0 1)", "terminations": ["S, with Sb at 0.66 Å beneath it as cut", "Se, with Sb at 0.75 Å beneath it as cut"]}, "method": {"name": "r²SCAN+rVV10 on a slab, with HSE06 for the band edges that are marked so", "program": "dft", "known_error": "In our tests on ten faces, ionisation energies were on average 0.4 eV off in HSE06 and 0.8 in r²SCAN, and up to 1.1 and 1.7 too low (MgO), and seven faces' affinities 0.3 and 0.4 eV off on average, and up to 0.9 and 1.2; the surface energy is untested."}, "notes": ["Layers, chains or molecules can stay where the learned potential left them, with forces under the limit, so the outer atoms' moves are unsure.", "The cut breaks no bond between nearest neighbours.", "The slab's two sides differ, so its energy and stress are their means, and any pair of numbers is in the order of the terminations.", "The slab is bare and stoichiometric. A learned potential (PET-OMat) chose its cut and starting positions, from which r²SCAN+rVV10 relaxed it, with its middle held. A reconstruction may have been missed.", "The values leave out spin–orbit coupling.", "The remaining notes are on the crystal's structure and ground state.", "Without spin–orbit coupling, a narrow gap in r²SCAN+rVV10 of a compound of Sb, Te, Hg or Tl can be too wide as well as too narrow."], "structure": {"cell": {"a": 3.913, "b": 11.407, "c": 11.611}, "sites": [["Sb", "2a", 0, 0.0885, 0], ["Sb", "2a", 0, 0.2937, 0.3222], ["Sb", "2b", 0.5, 0.2098, 0.6225], ["Sb", "2b", 0.5, 0.4212, 0.9395], ["Se", "2a", 0, 0.049, 0.6869], ["Se", "2a", 0, 0.3815, 0.5285], ["Se", "2b", 0.5, 0.1233, 0.4152], ["S", "2a", 0, 0.3099, 0.8472], ["S", "2b", 0.5, 0.1968, 0.0932], ["S", "2b", 0.5, 0.4454, 0.2651]], "relaxed_in": "r²SCAN+rVV10", "starting_structure": "a calculated one from the Materials Project", "slab": {"atoms": 40, "thickness_A": 23.2, "surface_cell": {"a": 3.91, "b": 11.41, "gamma": 90.0}}}, "values": {"mean_surface_energy_J_per_m2": 0.24, "ionisation_energy_eV": [5.61, 5.32], "electron_affinity_eV": [4.46, 4.17], "ionisation_energy_hse06_eV": [5.8, 5.49], "electron_affinity_hse06_eV": [4.31, 4.0], "mean_tensile_surface_stress_averaged_over_directions_N_per_m": 0.1, "outer_atoms_move_out_from_slab_middle_A": [{"S": 0.01}, {"Se": 0.03}]}, "ground_state": {"method": "r²SCAN+rVV10", "program": "dft", "energy_above_hull_meV_per_atom": 7, "magnetic_order": "none"}, "run_times": {"this_property": ["The learned potential PET-OMat, first guess at the structure, which DFT may not use (20 atoms): 10 s on 4 vCPUs (Intel Xeon).", "The learned potential PET-OMat, screening and relaxations of candidate slabs, 3 runs (at most 128 atoms): from 49 s (1 face) to 5.0 min (14 faces) on 16 vCPUs, summing to 7.5 min.", "r²SCAN+rVV10 single point, 10 runs: from 18 s (20 atoms, 72 k-points) to 88 s (60 atoms, 16 k-points, cell with vacuum) on 16 vCPUs (AMD EPYC), summing to 6.8 min.", "r²SCAN+rVV10 single point, 8 runs (20 atoms): from 28 s (8 k-points, cell with vacuum) to 67 s (12 k-points, cell with vacuum) on 4 vCPUs, summing to 5.5 min.", "r²SCAN+rVV10 single point (20 atoms, 36 k-points): 3 s on one H100 GPU.", "r²SCAN+rVV10 relaxation in a fixed cell, 2 runs (20 atoms, 10 k-points, cell with vacuum): 93 s (6 steps) and 13 min (11 steps) on 4 vCPUs.", "r²SCAN+rVV10 relaxation in a fixed cell, 6 runs (cell with vacuum): from 31 s (20 atoms, 10 k-points, 6 steps) to 2.0 min (60 atoms, 12 k-points, 6 steps) on 16 vCPUs (AMD EPYC), summing to 6.9 min.", "r²SCAN+rVV10 single point with band energies, 4 runs (bands at 21 k-points, cell with vacuum): from 82 s (40 atoms, 12 k-points) to 2.9 min (60 atoms, 16 k-points) on 16 vCPUs (AMD EPYC), summing to 7.3 min.", "r²SCAN+rVV10 single point with band energies, 2 runs (20 atoms, bands at 1 k-point): 19 s (12 k-points) and 27 s (32 k-points) on 4 vCPUs (AMD EPYC).", "HSE06 single point with band energies (20 atoms, 32 k-points, bands at 2 k-points): 66 s on 32 vCPUs (Intel Xeon).", "HSE06 single point, 4 runs (cell with vacuum): from 6.2 min (20 atoms, 10 k-points) to 17 min (40 atoms, 5 k-points) on 16 vCPUs (AMD EPYC), summing to 42 min.", "Together these used 21 vCPU-hours and 3 s of an H100.", "These runs were for 4 cuts of its faces together."]}}